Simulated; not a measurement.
{"formula": "Ba4Ge3S9Cl2", "space_group": "P6_3", "property": "relaxed structure and ground state", "method": {"name": "vdW-DF2", "program": "VASP 6.6.1", "in_general": "The crystal is relaxed with density functional theory in VASP, a plane-wave PAW code, using vdW-DF2, a nonlocal van der Waals functional, with spin. DFT starts from a learned potential's guess (PET-MAD or PET-OMat) where that lies near the starting structure, and from the starting structure too where the guess goes far. A few collinear magnetic orders are tried wherever a moment survives, and the relaxation keeps the starting symmetry unless such an order lowers it. All this is at 0 K, for perfectly ordered crystals, without zero-point energy, spin–orbit coupling or a Hubbard U. VASP gives the energies, forces and stresses, and our own optimiser moves the atoms and the cell, with the stress corrected for the finite cutoff."}, "structure": {"cell": {"a": 10.147, "c": 12.362}, "sites": [["Ba", "2b", "1/3", "2/3", 0], ["Ba", "6c", 0.0801, 0.3294, 0.6814], ["Ge", "6c", 0.113, 0.4473, 0.348], ["S", "6c", 0.0708, 0.7487, 0.9377], ["S", "6c", 0.0804, 0.4241, 0.1688], ["S", "6c", 0.1159, 0.6676, 0.4103], ["Cl", "2a", 0, 0, 0.2071], ["Cl", "2b", "1/3", "2/3", 0.7379]], "relaxed_in": "vdW-DF2", "starting_structure": "a measured one from the Crystallography Open Database", "before_relaxation": {"space_group": "P6_3", "cell": {"a": 9.82, "c": 12.054}, "sites": [["Ba", "2b", "1/3", "2/3", 0], ["Ba", "6c", 0.0785, 0.329, 0.6831], ["Ge", "6c", 0.1159, 0.4481, 0.3511], ["S", "6c", 0.0699, 0.7499, 0.9385], ["S", "6c", 0.0866, 0.4256, 0.173], ["S", "6c", 0.1166, 0.6652, 0.4149], ["Cl", "2a", 0, 0, 0.2071], ["Cl", "2b", "1/3", "2/3", 0.7396]]}}, "values": {"volume_Å3_per_atom": 30.62, "density_g_per_cm3": 3.39, "formation_energy_eV_per_atom": -1.545, "band_gap_eV": 2.0, "least_direct_gap_eV": 2.05, "magnetic_order": "none"}, "measured": ["Measured at an unlisted temperature: a = 9.820 Å and c = 12.054 Å (Liu et al., Dalton Transactions, 2017; COD 7041862). The relaxed volume is 9.5% larger. In the measured cell, the relaxed fractional coordinates put every atom within 0.06 Å of its measured place."], "notes_on_the_results": {"notes": ["Relaxed Ba₄Ge₃S₉Cl₂: space group P6_3, 36 atoms in the primitive cell, 30.62 Å³ per atom, 3.39 g/cm³", "Neighbours: Ba1 has 1 Cl at 3.24 Å and 6 S (3 at 3.26 and 3 at 3.27 Å). Ba2 has 2 Cl at 3.04 and 3.16 Å and 7 S at 3.29 to 4.02 Å [1 more S at 4.68 Å]. Ge has 4 S (2 at 2.23 and 2 at 2.35 Å) [GeS₄ tetrahedron, angles 102 to 115°]. S1 has 1 Ge at 2.23 Å and 3 Ba (1 at 3.26, 1 at 3.29 and 1 at 3.63 Å). S2 has 1 Ge at 2.23 Å and 4 Ba at 3.27 to 3.75 Å. S3 has 2 Ge at 2.35 Å (111° apart) and 2 Ba at 3.47 and 4.02 Å. Cl1 has 3 Ba at 3.04 Å. Cl2 has 4 Ba (3 at 3.16 and 1 at 3.24 Å). The shortest Ge–Ge distance is 3.86 Å.", "Formation energy: −1.545 eV per atom, from bcc Ba (space group Im-3m), Ge (space group Fd-3m), orthorhombic S₈ (space group Fddd) and Cl₂ molecules.", "Magnetism: no moments survive from a start with parallel spins.", "Band gap (vdW-DF2): 2.00 eV, indirect, from M to Γ. The least direct gap is 2.05 eV, at Γ."]}, "run_times": {"this_calculation": ["The learned potential PET-MAD, first guess at the structure, which DFT may not use (36 atoms): 14 s on 4 vCPUs (AMD EPYC).", "VASP, vdW-DF2 single point, 2 runs (36 atoms): 4.0 min (3×3×3 k-mesh) and 14 min (2×2×2 k-mesh, spin-polarised, light settings) on 32 vCPUs.", "The learned potential PET-OMat, finite-difference Hessian to precondition DFT's relaxation (36 atoms): 11 s on 4 vCPUs (AMD EPYC).", "VASP, vdW-DF2 relaxation (36 atoms, 2×2×2 k-mesh, 5 steps): 13 min on 32 vCPUs (Intel Xeon).", "VASP, vdW-DF2 single point with band energies (36 atoms, 18 k-points, bands at 32 k-points): 13 min on 32 vCPUs (Intel Xeon).", "Together these used 24 vCPU-hours."]}}